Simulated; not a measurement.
{"formula": "Mo0.238Nb0.762Si2", "space_group": "P6_222", "property": "random alloy", "of": {"alloy": "Mo1-xNbxSi2", "x": 0.762}, "method": {"name": "r²SCAN on a special quasirandom cell of 63 atoms, at 0 K and without the entropy of mixing", "program": "The DFT code, and icet 4.0 for the arrangement", "known_error": "We have no test on such alloys, and in our tests on eight alloys of two metals, the mixing energy missed the measured or fitted one by 17 meV per atom on average, and by 48 in Cu–Au."}, "notes": ["The distances are means over each shared site's 10 nearest atoms.", "The formation energy is relative to bcc Mo, bcc Nb and diamond Si.", "Our list of phases has no other structure of this formula, so none was compared."], "caution": "Some of these results are doubtful; see the notes after them.", "structure": {"cell": {"a": 4.753, "c": 6.555}, "sites": [[{"Mo": 0.238, "Nb": 0.762}, "3c", 0.5, 0, 0], ["Si", "6i", 0.1593, 0.3186, 0]], "relaxed_in": "r²SCAN", "starting_structure": "one between the relaxed MoSi2 and NbSi2, both begun in the structure of MoSi2, which is a calculated one from the Materials Project"}, "values": {"mixing_energy_meV_per_atom": 7.1, "interaction_parameter_eV_per_shared_site": 0.118, "formation_energy_eV_per_atom": -0.506, "net_spin_moment_μB_per_atom": 0.0, "density_g_per_cm3": 5.82, "volume_Å3_per_atom": 14.25, "volume_above_vegards_law_percent": 0.0, "mean_nearest_neighbour_distances_Å": {"Mo–Si": 2.67, "Nb–Si": 2.69}}, "ground_state": {"method": "r²SCAN", "program": "dft", "energy_above_hull_meV_per_atom": 14}, "notes_on_the_results": {"notes": ["The cell has no gap in r²SCAN, so HSE06 wasn't run.", "Among measured and predicted phases the hull is of NbSi2 (P6_422) and MoSi2 (I4/mmm), and lies 7 meV per atom below the end members in this structure, from which the mixing energy is taken.", "The mixing energy takes the end members on the cell's own k-points, and would be 7.1 meV per atom with them on their usual meshes. In our tests on small cells of metals, the k-points left errors of up to 4 meV per atom in the mixing energy.", "Neither end member was found to have moments, and the cell was started with parallel spins on Nb. Another cell, which was started without spin, gave a mixing energy of 7.1 meV per atom, at x = 0.762. No other start was tried, so a lower state may exist.", "The cell ended with next to no moment.", "The structure is the supercell's average, in MoSi2's symmetry, and the atoms lie up to 0.05 Å from its sites. A learned potential took the relaxation's first steps, and DFT finished it."]}, "run_times": {"this_property": ["r²SCAN single point, 9 runs (9 atoms): from 3 s (384 k-points, light settings) to 60 s (784 k-points) on 4 vCPUs, summing to 2.7 min.", "r²SCAN single point, 2 runs (63 atoms, 112 k-points): 2.1 to 2.3 min each on 16 vCPUs (AMD EPYC).", "r²SCAN relaxation, 2 runs (9 atoms, 5 steps): 12 s (384 k-points) and 14 s (245 k-points) on 4 vCPUs (AMD EPYC).", "r²SCAN relaxation, 3 runs (63 atoms, 45 k-points): from 2.1 min (6 steps) to 4.5 min (spin-polarised, 5 steps) on 16 vCPUs (AMD EPYC), summing to 11 min.", "r²SCAN single point with band energies, 3 runs (9 atoms): from 5 s (245 k-points, bands at 11 k-points) to 19 s (384 k-points, bands at 152 k-points) on 4 vCPUs (AMD EPYC), summing to 33 s.", "The learned potential PET-MAD, first guess at the structure, which DFT may not use (9 atoms): 14 s on 4 vCPUs (AMD EPYC).", "The learned potential PET-OMat, relaxations of the shaken end members, with the choice of their supercell (63 atoms): 14 s on 4 vCPUs (AMD EPYC).", "icet and the learned potential PET-OMat, search for a special quasirandom structure, and its relaxation to start DFT from (63 atoms): 16 s on 4 vCPUs (AMD EPYC).", "Together these used 4.4 vCPU-hours.", "Its runs, timed or not, include those on its pure end members."]}}